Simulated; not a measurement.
{"formula": "Ti4Fe2Ga5", "space_group": "P2/m", "property": "magnetic ground state among collinear orders", "method": {"name": "r²SCAN", "program": "dft", "known_error": "On metals of V to Ni other than oxides and halides in our tests, it told rightly whether a magnet has a net moment or is an antiferromagnet in 82 of 96, made strong magnets' net moments 14% too large on average, and gave moments to 13 of 22 that have no magnetic order. Its competing phases and elements may have used any of our builds. Put on one zero, their energies agreed within 0.13 meV per atom in nine of ten, but about one magnetic run in fifty ended in another state."}, "notes": ["The moments are spins alone, and a site's is that within a sphere whose radius is about 0.4 of its atom's shortest bond.", "A label such as Ti1 counts that element's sites, in the structure's order.", "The polarisation is averaged over about 0.1 eV.", "Moments that are too large can reverse the polarisation's sign, as they do in iron.", "r²SCAN puts the magnetic metals Cr, Fe and Co too low in energy beside many of their compounds, so one that has been made can seem unstable, most of all where that element is among its competing phases.", "In our tests r²SCAN made most magnetic metals' net moments too large, a few by over half. A weak moment can be several times too large, and even a large one may not be real."], "caution": "Some of these results are doubtful; see the notes after them.", "structure": {"cell": {"a": 6.688, "b": 3.001, "c": 8.304, "beta": 94.98}, "sites": [["Ti", "2m", 0.276, 0, 0.5609], ["Ti", "2m", 0.3208, 0, 0.1429], ["Fe", "2n", 0.4261, 0.5, 0.3614], ["Ga", "1b", 0, 0.5, 0], ["Ga", "2n", 0.0455, 0.5, 0.3244], ["Ga", "2n", 0.3343, 0.5, 0.855]], "relaxed_in": "r²SCAN", "starting_structure": "a calculated one from the Alexandria database"}, "values": {"magnetic_order": "ferromagnetic", "kind_of_order_is_decided_in_this_method": true, "net_moment_μB_per_formula_unit": 1.09, "magnetisation_T": 0.077, "site_moments_μB": {"Ti1": -0.32, "Ti2": -0.3, "Fe": 1.39}, "spin_polarisation_at_fermi_level_percent": 19, "list_of_orders": [{"order": "parallel spins", "energy_meV_per_magnetic_atom": 0}, {"order": "spins opposed in none of the Fe–Fe pairs at 2.43 Å, none at 3.00 Å, all at 6.17 Å and none at 6.33 Å", "energy_meV_per_magnetic_atom": 4.7}, {"order": "spins opposed in none of the Fe–Fe pairs at 2.43 Å, none at 3.00 Å, none at 6.17 Å and all at 6.33 Å", "energy_meV_per_magnetic_atom": 8.8}, {"order": "spins opposed in none of the Fe–Fe pairs at 2.43 Å, none at 3.00 Å, all at 6.17 Å and all at 6.33 Å", "energy_meV_per_magnetic_atom": 11.4}, {"order": "spins opposed in all of the Fe–Fe pairs at 2.43 Å, none at 3.00 Å, none at 6.17 Å and none at 6.33 Å (1.1 μB on Fe)", "energy_meV_per_magnetic_atom": 95}]}, "ground_state": {"method": "r²SCAN", "program": "dft", "energy_above_hull_meV_per_atom": 84}, "notes_on_the_results": {"notes": ["By their coarse meshes of k-points, the list's energies can be several meV off.", "The opposed moments on Ti are too small to count in the order's name, and over 0.5 μB they would make it ferrimagnetic.", "This is the lowest state found from 24 collinear starts. The list's distances and energies, per Fe, are from rougher runs with fewer k-points, on the structure relaxed from parallel spins. With the two compared states relaxed and with the full k-points, the best other state lies 6.3 meV per Fe higher. The list leaves out further states, from +23 up."]}}